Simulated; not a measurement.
{"formula": "NaMn(CN)3", "space_group": "R-3", "property": "surface energy and band edges", "of": {"face": "(0 2 -2 1)", "termination": "N, with Na at 0.19 Å, CN at 0.84 Å, half a plane of Mn at 1.04 Å, C at 1.36 Å and MnC2N2 at 2.43 Å beneath it as cut"}, "method": {"name": "r²SCAN on a slab", "program": "dft"}, "notes": ["The cut isn't flat, but goes round some atoms.", "The cut breaks 11.9 Na–N (2.45 to 2.90 Å), 6.0 Mn–N (2.20 Å) and 4.8 Na–C (2.83 to 2.88 Å) bonds per nm², besides 2.4 Na–C (2.91 Å) contacts, for the two new faces together.", "The slab is bare and stoichiometric. A learned potential (PET-OMat) chose its cut and starting positions, from which r²SCAN relaxed it, with its middle held.", "The remaining notes are on the crystal's structure and ground state.", "r²SCAN can choose the wrong magnetic order, or give one to a crystal that really has none."], "caution": "Some of these results are doubtful; see the notes after them.", "values": {"surface_energy_J_per_m2": null, "ionisation_energy_eV": null, "electron_affinity_eV": null}, "structure": {"cell": {"a": 6.435, "c": 19.469}, "sites": [["Na", "6c", 0, 0, 0.1861], ["Mn", "3a", 0, 0, 0], ["Mn", "3b", 0, 0, 0.5], ["C", "18f", 0.0284, 0.2488, 0.0608], ["N", "18f", 0.0051, 0.2863, 0.437]], "relaxed_in": "r²SCAN", "starting_structure": "a measured one from the Crystallography Open Database", "slab": {"atoms": 192, "thickness_A": 16.6, "surface_cell": {"a": 12.79, "b": 13.52, "gamma": 103.9}}}, "ground_state": {"method": "r²SCAN", "program": "dft", "energy_above_hull_meV_per_atom": 196, "magnetic_order": "antiferromagnetic", "kind_of_order_is_decided_in_this_method": false}, "notes_on_the_results": {"notes": ["More than 3.5 Å below the face, neighbouring atoms move 0.5 Å against each other as the slab relaxes, so it may no longer be a piece of this crystal. So its figures are unreliable, and none is given as a value.", "The remaining notes are on the crystal's structure and ground state.", "The magnetic order is undecided, since the lowest states are too close to rank with confidence.", "In its magnetic order, a distortion strains the crystal by up to 0.9% and shifts atoms by up to 0.04 Å, which is averaged out in the structure that is given.", "Without a U, the gap in r²SCAN of a compound with moments on an open d shell can be several times too narrow."], "on_the_method": {"known_error": "None applies, since it gives no value."}}, "run_times": {"this_property": ["The learned potential PET-OMat, first guess at the structure, which DFT may not use (32 atoms): 9 s on 4 vCPUs (AMD EPYC).", "The learned potential PET-OMat, screening and relaxations of candidate slabs, 5 runs: from 12 s (at most 96 atoms) to 11 min (at most 200 atoms, 5 faces) on 16 vCPUs, summing to 30 min.", "r²SCAN relaxation in a fixed cell, 12 runs (spin-polarised, cell with vacuum): from 2.6 min (64 atoms, 12 k-points, 6 steps) to 31 min (192 atoms, 4 k-points, 12 steps) on 16 vCPUs (Intel Xeon), summing to 2.3 h.", "r²SCAN single point, 16 runs (spin-polarised): from 21 s (32 atoms, 72 k-points) to 25 min (128 atoms, 20 k-points, cell with vacuum) on 16 vCPUs (Intel Xeon), summing to 2.1 h.", "r²SCAN single point with band energies, 6 runs (spin-polarised): from 15 s (32 atoms, 18 k-points, bands at 1 k-point) to 31 min (192 atoms, 9 k-points, bands at 14 k-points, cell with vacuum) on 16 vCPUs (Intel Xeon), summing to 96 min.", "HSE06 single point with band energies (32 atoms, 18 k-points, bands at 5 k-points, spin-polarised): 86 s on 16 vCPUs (Intel Xeon).", "HSE06 single point, 3 runs (64 atoms, spin-polarised, cell with vacuum): from 11 min to 16 min (both of those: 12 k-points) on 16 vCPUs (Intel Xeon), summing to 41 min.", "Together these used 115 vCPU-hours.", "These runs were for 5 cuts of its faces together."]}}